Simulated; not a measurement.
{"subject": "Diffusion of one Rh adatom on Cu(111)", "series": ["Adatoms on Cu(111), in which the adatom changes", "Rh adatoms on metals' close-packed faces, in which the substrate's metal changes"], "substrate": "The cell has Cu₆₄ and one adatom, in 10.07 × 10.07 Å at 60°, and is 21.7 Å high. It was cut from the fcc crystal (a = 3.561 Å in r²SCAN+rVV10), with close-packed rows along x, and its lowest 32 atoms are held. The clean slab was relaxed in each semilocal method, also from one random shake, which found nothing lower by over 0.02 eV. No other reconstruction was tried, whatever the real face does.", "method": {"r²SCAN+rVV10": "Plane-wave PAW in the DFT code, with a cutoff of 450 eV (the middle of a smooth one), 3 × 3 k-points centred on Γ, Gaussian smearing of 0.15 eV extrapolated to zero, and a dipole correction. Spin is collinear, with a free moment. Each site and saddle is converged to 0.03 eV/Å on DFT's own forces, and each saddle's DFT curvature along its path is negative or nearly zero, unless a doubt says otherwise. Forces had an SCF tolerance of 1e-6 eV an atom, which is looser than the default. Each energy had the default, and the program's search for lower electronic states.", "PBEsol": "Converged in the same way at its own lattice constant (+0.1%), with a cutoff of 420 eV. Its points began at r²SCAN+rVV10's, and it had no search of its own for other sites or paths.", "RPBE": "Converged in the same way at its own lattice constant (+3.2%), with a cutoff of 420 eV. Its points began at r²SCAN+rVV10's, and it had no search of its own for other sites or paths.", "search": "The learned potential PET-MAD-S v1.6.0, corrected to this case's 12 r²SCAN+rVV10 points, proposed the structures. From 6 unlike places it found 2 sites and traced 2 paths between sites, and 4 exchanges with one surface atom, of which DFT followed the lowest if it came within about 0.6 eV of the hops. Every energy here is DFT's, but which sites a saddle joins, and the stability of each point in other directions, rest on that corrected potential. An exchange that DFT didn't follow can still end far below the adatom's lowest site.", "left_out": "The energies have no zero-point or thermal part, and no spin–orbit coupling. The cell is neutral, and the surface has no defects but those named."}, "known_errors": ["Against 87 measured barriers on flat faces, mostly of metals, r²SCAN+rVV10's median error is 26% (0.08 eV), more often too high than too low, which misses our mark of 20%. Between cases that share an adatom or a substrate and differ by over 0.1 eV, it has the right order in 169 of 186 pairs, with a mean error of 47% of the mean difference. The measurements have errors too, and those of different laboratories sometimes differ severalfold. On the 67 that all three have, the median errors are 25% in r²SCAN+rVV10, 26% in PBEsol and 19% in RPBE.", "Against 26 measured adsorption energies of metal atoms, nearly all on metals, r²SCAN+rVV10's median error is 26% (0.53 eV; always guessing the measured median gives 15%), and it binds too strongly in 21. That misses our mark of 10%.", "A harder search from other starts, begun on another potential, was made for 24 random cases of this sort. It changed none of 31 barriers by over 0.03 eV, and 2 more had a value in only one of the searches. Rearranged structures are only met by chance, and it met one over 0.1 eV below the usual search's lowest in 1 of those cases. In one its lowest site was 1.6 eV (20%) higher.", "In 15 random cases on flat metals, two more layers with a finer k-mesh and more vacuum changed barriers by a mean of 0.01 eV (2% of their mean size) and at most 0.03 eV, and adsorption energies by a mean of 0.04 eV (1% or less of their mean size) and at most 0.14 eV. In 1 case the larger cell gave no barrier. In one more the two cells' lowest sites were unlike structures, 2.8 eV apart.", "In 11 random cases on flat metals, a wider cell changed barriers by a mean of 0.01 eV (3% of their mean size) and at most 0.07 eV, and adsorption energies by a mean of 0.04 eV (1% of their mean size) and at most 0.11 eV. In one more the two cells' lowest sites were unlike structures, 1.1 eV apart."], "meanings": "An adsorption energy is from the clean slab and the free atom, and is negative where the atom binds. A barrier for hopping is the highest saddle on the lowest route that was found from the adatom's lowest site to a copy of it, less that site's energy. A structure counts as rearranged, and not as a site, if an atom of the slab has left its place, or if the adatom lies over 2 Å below where it would touch the slab from above (by covalent radii).", "energies_eV": {"barrier for hopping, in the easiest direction": {"r²SCAN+rVV10": 0.033, "PBEsol": 0.045, "RPBE": 0.032}, "adsorption energy": {"r²SCAN+rVV10": -3.467, "PBEsol": -4.182, "RPBE": -2.979}}, "agreement_between_methods": ["The barrier for hopping spans 0.013 eV among these 3 methods, or 35% of their mean size.", "The adsorption energy spans 1.203 eV among these 3 methods, or 34% of their mean size.", "They agree on the sign of each energy that more than one of them gives."], "rates_per_second": {"about": "At 25, 100, 250 and 400 °C, for crossing one copy of that saddle from the site that its barrier counts from, by transition-state theory with no tunnelling or recrossing. Every method takes r²SCAN+rVV10's prefactors, which treat the adatom alone, on a held slab, as a quantum harmonic oscillator. The prefactors haven't been checked against measurements, and an error of 0.1 eV in a barrier changes a rate 49-fold at 25 °C and 5.6-fold at 400 °C.", "hopping, in the easiest direction": {"prefactor": "2.1e12, 2.1e12, 2.1e12, 2.1e12 (from vibrations of 2.5, 2.6 and 4.8 THz at the site, and 3.1 and 4.8 THz across the saddle)", "note": "The barrier is under 3 kT from 25 °C in r²SCAN+rVV10, PBEsol and RPBE. The motion is then no longer by separate hops, and the rate is only a scale.", "r²SCAN+rVV10": "5.9e11, 7.6e11, 1.0e12, 1.2e12", "PBEsol": "3.7e11, 5.3e11, 7.8e11, 9.8e11", "RPBE": "6.1e11, 7.9e11, 1.0e12, 1.2e12", "fastest_over_slowest": "1.7, 1.5, 1.3, 1.3"}}, "routes_in_r²SCAN+rVV10": {"barrier for hopping, in the easiest direction": "Routes of this height span the whole plane. On the corrected potential one of them has 2 moves, of 1.5 and 1.4 Å, and advances by (1.3, 2.2) Å."}, "sites_and_saddles_in_r²SCAN+rVV10": {"lowest site": {"place": "an fcc hollow (above no atom of the second layer)", "nearest_neighbours_A": "2 Cu at 2.40, 1 Cu at 2.41", "height_over_the_clean_slab's_outermost_atom_A": 1.84, "most_displaced_atom_of_the_slab": "Cu, by 0.07 Å", "adatom's_Bader_charge_e": -0.13, "adatom's_Hirshfeld_moment_muB": 1.1, "cell's_moment_muB": 1.34, "change_in_the_work_function_eV": -0.38, "atoms_around_the_adatom_A": "Rh 0.00 0.00 0.00; Cu 0.00 1.52 -1.86; Cu -1.31 -0.76 -1.86; Cu 1.32 -0.76 -1.86; Cu -2.50 1.44 -1.78; Cu 2.50 1.44 -1.78; Cu 0.00 -2.89 -1.78; Cu -1.25 0.72 -3.87; Cu 1.26 0.72 -3.87; Cu 0.00 -1.46 -3.87"}, "saddle of the hop": {"energy_over_the_lowest_site_eV": 0.033, "place": "0.4 Å from a bridge", "nearest_neighbours_A": "1 Cu at 2.37, 1 Cu at 2.38, 1 Cu at 2.51", "height_over_the_clean_slab's_outermost_atom_A": 1.84, "most_displaced_atom_of_the_slab": "Cu, by 0.13 Å", "adatom's_Bader_charge_e": -0.13, "adatom's_Hirshfeld_moment_muB": 1.13, "cell's_moment_muB": 1.35, "change_in_the_work_function_eV": -0.37, "adatom's_rough_share_of_the_motion_along_the_path": 0.8, "atoms_around_the_adatom_A": "Rh 0.00 0.00 0.00; Cu 1.35 0.38 -1.91; Cu -1.38 0.37 -1.90; Cu -0.02 -1.80 -1.76; Cu -0.01 2.46 -1.73; Cu 2.51 -1.83 -1.81; Cu -2.54 -1.83 -1.81; Cu -0.01 -0.37 -3.88; Cu 2.52 2.55 -1.83; Cu -2.55 2.55 -1.83"}, "other site 1": {"energy_over_the_lowest_site_eV": 0.028, "place": "an hcp hollow (above an atom of the second layer)", "nearest_neighbours_A": "1 Cu at 2.40, 2 Cu at 2.41", "height_over_the_clean_slab's_outermost_atom_A": 1.86, "most_displaced_atom_of_the_slab": "Cu, by 0.07 Å", "adatom's_Bader_charge_e": -0.12, "adatom's_Hirshfeld_moment_muB": 1.14, "cell's_moment_muB": 1.38, "change_in_the_work_function_eV": -0.39, "atoms_around_the_adatom_A": "Rh 0.00 0.00 0.00; Cu 1.30 0.75 -1.88; Cu -0.01 -1.52 -1.87; Cu -1.32 0.75 -1.87; Cu -0.01 2.88 -1.81; Cu 2.50 -1.45 -1.81; Cu -2.51 -1.45 -1.81; Cu 0.00 -0.01 -3.89"}}, "clean_surface": {"work_function_eV": {"r²SCAN+rVV10": 4.93, "PBEsol": 4.93, "RPBE": 4.6}, "top_layer's_d_band_centre_from_the_Fermi_level_eV": {"r²SCAN+rVV10": {"Cu": -2.63}}}, "free_atom": {"moment_muB": {"r²SCAN+rVV10": 3.0, "PBEsol": 3.0, "RPBE": 3.0}}, "notes_on_the_results": {"doubts": ["The methods give the adatom unlike spins at its lowest site, with 1.1 μB in r²SCAN+rVV10, 0.0 μB in PBEsol and 0.0 μB in RPBE."]}, "run_times": ["r²SCAN+rVV10 relaxation of a bulk metal in the DFT code (1 atoms): 8 s on 8 vCPUs (AMD EPYC).", "r²SCAN+rVV10 relaxation of a clean slab (64 atoms): 268 s on 16 vCPUs (AMD EPYC).", "search for sites and paths on the learned potential PET-MAD-S v1.6.0 (65 atoms): 342 s on 8 vCPUs (AMD EPYC).", "r²SCAN+rVV10 single points that steer the search in the DFT code, 3 runs (65 atoms): 300 to 690 s each on 16 vCPUs (AMD EPYC 9755, Intel Xeon).", "search for sites and paths on the learned potential PET-MAD-S v1.6.0, corrected to the DFT points so far, 3 runs (65 atoms): 87 to 392 s each on 8 vCPUs (AMD EPYC).", "r²SCAN+rVV10 points that settle a minimum, and its search for lower states, in the DFT code, 2 runs (65 atoms): 1,116 to 1,230 s each on 16 vCPUs (AMD EPYC, Intel Xeon 6975P-C).", "r²SCAN+rVV10 points that settle a saddle, and its search for lower states, in the DFT code (65 atoms): 1,207 s on 16 vCPUs (AMD EPYC).", "r²SCAN+rVV10 single point of a clean slab, with the search for lower states, in the DFT code (64 atoms): 239 s on 16 vCPUs (AMD EPYC).", "r²SCAN+rVV10 states of a free atom in the DFT code (1 atoms): 35 s on 8 vCPUs (AMD EPYC).", "r²SCAN+rVV10 single points for the adatom's vibrations in the DFT code, 2 runs (65 atoms): 944 to 1,282 s each on 16 vCPUs (AMD EPYC, Intel Xeon 6975P-C).", "PBEsol relaxation of a bulk metal in the DFT code (1 atoms): 7 s on 8 vCPUs (AMD EPYC).", "PBEsol relaxation of a clean slab, 2 runs (64 atoms): 11 to 136 s each on 16 vCPUs (AMD EPYC).", "PBEsol single point of a clean slab, with the search for lower states, in the DFT code (64 atoms): 141 s on 16 vCPUs (AMD EPYC).", "PBEsol states of a free atom in the DFT code (1 atoms): 15 s on 8 vCPUs (AMD EPYC).", "PBEsol points that settle a minimum, and its search for lower states, in the DFT code, 2 runs (65 atoms): 281 to 538 s each on 16 vCPUs (AMD EPYC, Intel Xeon).", "PBEsol points that settle a saddle, and its search for lower states, in the DFT code (65 atoms): 367 s on 16 vCPUs (AMD EPYC).", "RPBE relaxation of a bulk metal in the DFT code (1 atoms): 6 s on 8 vCPUs (AMD EPYC).", "RPBE relaxation of a clean slab, 2 runs (64 atoms): 14 to 157 s each on 16 vCPUs (AMD EPYC).", "RPBE single point of a clean slab, with the search for lower states, in the DFT code (64 atoms): 157 s on 16 vCPUs (AMD EPYC).", "RPBE states of a free atom in the DFT code (1 atoms): 13 s on 8 vCPUs (AMD EPYC).", "RPBE points that settle a minimum, and its search for lower states, in the DFT code, 2 runs (65 atoms): 621 to 703 s each on 16 vCPUs (Intel Xeon).", "RPBE points that settle a saddle, and its search for lower states, in the DFT code (65 atoms): 744 s on 16 vCPUs (Intel Xeon)."]}